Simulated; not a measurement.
{"formula": "HgTc2O8", "space_group": "P-3m1", "property": "band gap", "method": {"name": "HSE06, without phonons or spin–orbit coupling, but for the values that name the coupling", "program": "dft"}, "notes": ["The change that spin–orbit coupling makes to the gap is from HSE06 made self-consistent with it."], "values": {"band_gap_eV": 4.43, "gap_type": "indirect", "valence_top_at": "A", "conduction_bottom_at": "H", "least_direct_gap_eV": 4.62, "least_direct_gap_at": "A", "band_gap_with_spin_orbit_eV": 4.33, "least_direct_gap_with_spin_orbit_eV": 4.52}, "structure": {"cell": {"a": 6.262, "c": 4.829}, "sites": [["Hg", "1a", 0, 0, 0], ["Tc", "2d", "1/3", "2/3", 0.352], ["O", "2d", "1/3", "2/3", 0.702], ["O", "6i", 0.182, 0.818, 0.2456]], "relaxed_in": "r²SCAN+rVV10", "starting_structure": "a calculated one from the Open Quantum Materials Database"}, "ground_state": {"method": "r²SCAN+rVV10", "program": "dft", "energy_above_hull_meV_per_atom": 0, "band_gap_eV": 3.38, "band_gap_with_spin_orbit_eV": 3.27, "magnetic_order": "none"}, "notes_on_the_results": {"notes": ["The remaining notes are on the crystal's structure and ground state.", "The crystal's relaxation began in space group P-3 with 11 atoms in the primitive cell, and ended within 0.03 Å of the higher symmetry of space group P-3m1."], "on_the_method": {"known_error": "In our tests on 35 oxides of early transition metals to which it gave over 4 eV, HSE06's gap was always wider than the measured one, mostly an edge of absorption, by 1.0 eV on average."}}, "run_times": {"this_property": ["HSE06 single point with band energies, 2 runs (11 atoms, 36 k-points): 5 s (bands at 1 k-point) and 8 s (bands at 6 k-points) on 16 vCPUs (AMD EPYC).", "HSE06+SOC single point with band energies (11 atoms, 36 k-points, bands at 1 k-point): 39 s on 16 vCPUs (AMD EPYC).", "Together these used 14 vCPU-minutes."]}}